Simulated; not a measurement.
{"series": "Knocking atoms off bare Mo(110), then modified (added Cl: 6 in the cell, or 7.2 per nm²), along the normal", "what_changes": "the kicked atoms", "about": "These values are gathered from the members' own records, and the series may have further members that aren't given here. A pair of members is compared in the methods that have both. The methods disagree on it if two put it in opposite orders, each by more than any stated margin, and it's otherwise too close to tell if one is within that margin. Signs are counted likewise. A percentage is null where the mean size is within the margin. Agreement between methods doesn't show that they're right.", "quantities": [{"quantity": "the least kick that takes it off, in eV", "methods_and_checks": ["Molecular dynamics in r²SCAN in VASP, on few k-points, with each threshold found to within 3%. Where surfaces are compared, each has one site, chosen for its few bonds to the host, and beside a foreign atom if any is. It needn't be the easiest site. A group's atoms all get the same velocity, and the threshold for a recoil of just one of them could be quite different. A sample was searched again in other functionals. Three thresholds in r²SCAN were checked against electron-beam damage. A threshold's largest part is the energy to free an atom, which was checked by 24 elements' cohesive energies, without zero-point or spin–orbit terms. In r²SCAN those are a mean of 0.36 eV (6%) off, and the differences between elements 0.51 eV (25%), of which 94% have the right sign. The three thresholds meet the marks that were set beforehand, but those differences miss theirs, of 20%, so a comparison between elemental solids is rough."], "members": [{"member": "Cl from atom 42, with 3 bonds to Mo", "note": "Its own record lists doubts.", "r²SCAN": 4.35}, {"member": "MoCl from atom 37, with 13 bonds to Cl and Mo", "note": "It probably has to squeeze past another atom.", "r²SCAN": 10.1}, {"member": "MoCl₂ from atom 37, with 14 bonds to Mo", "note": "Its own record lists doubts.", "r²SCAN": 9.46}]}, {"quantity": "the frozen removal energy, in eV", "methods_and_checks": ["In VASP, on few k-points. The energy to take the kicked atoms far away with every atom frozen, theirs and the slab's, as single points on the r²SCAN structure. The slab and the free atoms are each neutral, and each the lowest that a few starting spins led to. The other methods start from r²SCAN's electronic states, and only rVV10 has long-range dispersion. Nothing relaxes, so it's more than a desorption energy. It can't be measured."], "members": [{"member": "Cl from atom 42, with 3 bonds to Mo", "note": "Its own record lists doubts.", "r²SCAN": 4.16, "r²SCAN+rVV10": 4.37, "PBEsol": 4.47, "RPBE": 3.62}, {"member": "MoCl from atom 37, with 13 bonds to Cl and Mo", "r²SCAN": 8.16, "r²SCAN+rVV10": 8.76, "PBEsol": 9.85, "RPBE": 7.27}, {"member": "MoCl₂ from atom 37, with 14 bonds to Mo", "note": "Its own record lists doubts.", "r²SCAN": 10.29, "r²SCAN+rVV10": 11.04, "PBEsol": 11.77, "RPBE": 8.84}], "agreement": {"margin": 0.1, "all methods": {"on_each_member's_sign": {"agree": 3, "disagree": 0}, "on_each_pair's_order": {"agree": 3, "disagree": 0}}, "r²SCAN+rVV10 against r²SCAN": {"on_each_member's_sign": {"agree": 3, "disagree": 0}, "on_each_pair's_order": {"agree": 3, "disagree": 0}, "mean_difference": 0.52, "mean_absolute_difference_as_percent_of_the_mean_size": 6.9, "mean_absolute_difference_in_changes_between_members_as_percent_of_their_mean_size": 8.8}, "PBEsol against r²SCAN": {"on_each_member's_sign": {"agree": 3, "disagree": 0}, "on_each_pair's_order": {"agree": 3, "disagree": 0}, "mean_difference": 1.16, "mean_absolute_difference_as_percent_of_the_mean_size": 15.4, "mean_absolute_difference_in_changes_between_members_as_percent_of_their_mean_size": 22.5}, "RPBE against r²SCAN": {"on_each_member's_sign": {"agree": 3, "disagree": 0}, "on_each_pair's_order": {"agree": 3, "disagree": 0}, "mean_difference": -0.96, "mean_absolute_difference_as_percent_of_the_mean_size": 12.7, "mean_absolute_difference_in_changes_between_members_as_percent_of_their_mean_size": 14.8}}}]}